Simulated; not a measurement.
{"formula": "RhPt4B3", "space_group": "Cc", "property": "orbital make-up of the electronic states", "method": {"name": "r²SCAN, with Löwdin's projections of the states", "program": "our DFT code", "known_error": "In our tests on 61 crystals, our DFT code and VASP agreed within 0.05 eV on a centre and 1 point on a share nine times in ten, but another choice of orbitals often changes a share by 10 to 60% of itself, and typically moves a centre by 0.1 eV, or by 0.3 for an early metal's d and 0.7 for a metal's p."}, "notes": ["Our DFT code projects the states on free atoms' orbitals, made orthogonal by Löwdin's method, and our own script averages over energy, so counts and shares are approximate.", "A shell's centre is the mean energy of the middle 80% of its filled states, over all its element's atoms, and its marks are the means around their 10% and 90% points. Its count includes its share of the bonds, so a formally empty shell has one too.", "Energies are from the Fermi level, and states are counted down to −12 eV, or −17 for B 2p. A shell may have gaps between its marks, so its centre is a mean and needn't be a level. Weight in a distant band can pull a mark far out, and the centre too.", "Densities of states are of both spins, and are converged to about 5%, except beside narrow peaks and in dips. Those at the Fermi level are averaged over about 0.1 eV, so beside a steep edge they take in its tail.", "The rest of the states lies in shells that aren't named, such as most elements' outer s, or in no orbital, as between the atoms. Most metals' empty p shells aren't projected on, so their neighbours' counts and shares take in part of that weight.", "These states are calculated without spin–orbit coupling, which would split Pt 5d."], "values": {"filled_shells": {"Rh 4d": {"electrons_per_atom": 8.3, "centre_eV": -2.57, "lower_mark_eV": -5.8, "upper_mark_eV": -0.7}, "Pt 5d": {"electrons_per_atom": 8.8, "centre_eV": -3.81, "lower_mark_eV": -6.9, "upper_mark_eV": -1.3}, "B 2p": {"electrons_per_atom": 2.4, "centre_eV": -5.09, "lower_mark_eV": -7.7, "upper_mark_eV": -1.4}}, "states_at_the_fermi_level_per_eV_per_atom": 0.3, "mean_states_per_eV_per_atom_in_ranges_from_the_fermi_level": {"−1.5 to 0 eV": 0.7, "−0.3 to 0 eV": 0.34, "0 to 0.3 eV": 0.25, "0 to 1.5 eV": 0.17}, "shares_at_the_fermi_level_percent": {"Pt 5d": 34, "B 2p": 24, "Rh 4d": 24, "the rest": 18}, "states_at_the_fermi_level_per_eV_per_atom_of_its_element": {"Rh 4d": 0.56, "Pt 5d": 0.2, "B 2p": 0.19}}, "structure": {"cell": {"a": 9.156, "b": 5.714, "c": 7.769, "beta": 101.35}, "sites": [["Rh", "4a", 0, 0.1684, 0], ["Pt", "4a", 0.0892, 0.3322, 0.6893], ["Pt", "4a", 0.1894, 0.1777, 0.3889], ["Pt", "4a", 0.2925, 0.335, 0.0904], ["Pt", "4a", 0.3848, 0.1628, 0.7853], ["B", "4a", 0.0722, 0.4964, 0.9398], ["B", "4a", 0.1891, 0.0006, 0.1382], ["B", "4a", 0.3223, 0.495, 0.3415]], "relaxed_in": "r²SCAN", "starting_structure": "a calculated one from the Alexandria database"}, "ground_state": {"method": "r²SCAN", "program": "our DFT code", "energy_above_hull_meV_per_atom": 66, "magnetic_order": "none"}, "notes_on_the_results": {"notes": ["Within 1.5 eV of the Fermi level the density of states, per eV and atom and averaged over about 0.1 eV, is highest (1.09) at the lower end of that range. Within 1.5 eV of the Fermi level it is lowest (0.12) at +0.75 eV."]}, "run_times": {"this_property": ["Our DFT code, r²SCAN single point with density of states (16 atoms, 320 k-points, 1,764-point k-mesh for the density of states): 2.3 min on 16 vCPUs (Intel Xeon)."]}}